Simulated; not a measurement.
{"formula": "Ac3MnGa2O9", "space_group": "C2/m", "property": "magnetocrystalline anisotropy and orbital moments", "method": {"name": "r²SCAN with spin–orbit coupling, in the projected form, by second variation", "program": "dft", "known_error": "Our tests hardly cover such a crystal, and so don't give its error. r²SCAN has no unique form for spins that can tilt. On 60 random magnets with small cells, in the DFT code but with older PAW data and coarser k-meshes, the spin–orbit part in its multicollinear form, which we trust less, differed from the projected form's by a median of 21%, and had the other sign for 6. In the projected form, second variation came within 10% of self-consistent runs for 56 of the 58 of those that had both."}, "notes": ["These values belong to the calculated collinear order, which may well not be the real one, and another order would have others.", "The anisotropy field is 2K/M, the magnetic hardness is √(K/μ₀M²), and the bound on the energy product is for a coercivity as large as that field.", "With so heavy an element, second variation can be a third off a self-consistent result.", "None of the insulators with first-row d³ or high-spin d⁵ ions that we set against measurement had a measured anisotropy over 0.3 meV per magnetic atom. Where the calculated one was larger, PBE and r²SCAN have differed by as much as a factor of two or three.", "An element's sites are numbered as they come in the structure.", "The remaining notes are on the crystal's structure and ground state.", "In our tests on oxides, the gap in r²SCAN with a U missed measured ones by 0.5 eV on average, and was about as often too wide as too narrow.", "r²SCAN+U can choose the wrong magnetic order, or give one to a crystal that really has none.", "With a U, an order of the d orbitals can distort a crystal far more than it really does."], "caution": "Some of these results are doubtful; see the notes after them.", "values": {"anisotropy_constant_MJ_per_m3": 0.6, "anisotropy_energy_meV_per_magnetic_atom": 0.69, "easy_axis": "[1 0 −0.79]", "direction_is_clear_of_the_known_error": null, "anisotropy_field_T": 6.0, "magnetic_hardness_parameter": 3.46, "bound_on_the_energy_product_kJ_per_m3": 12, "spin_magnetisation_T": 0.25, "orbital_moments_μB": {"spins along [1 0 −0.79]": {"Mn": -0.02}, "spins along [0.40 0 1]": {"Mn": -0.001}}}, "structure": {"cell": {"a": 9.794, "b": 5.549, "c": 6.854, "beta": 91.24}, "sites": [["Mn", "2a", 0, 0, 0], ["Ga", "4i", 0.3362, 0, 0.6653], ["Ac", "2c", 0, 0, 0.5], ["Ac", "4i", 0.3322, 0, 0.1673], ["O", "2d", 0, 0.5, 0.5], ["O", "4f", 0.25, 0.25, 0.5], ["O", "4i", 0.1852, 0, 0.8394], ["O", "8j", 0.072, 0.2463, 0.1724]], "relaxed_in": "r²SCAN+U (U = 1.7 eV on Mn)", "starting_structure": "a calculated one from the Alexandria database"}, "ground_state": {"method": "r²SCAN+U", "program": "dft", "energy_above_hull_meV_per_atom": 19, "magnetic_order": "ferromagnetic", "kind_of_order_is_decided_in_this_method": false}, "notes_on_the_results": {"notes": ["These values may be far off, even in sign, since it is an insulator whose Mn has 4 of one spin's d orbitals, and none of the other's, over 80% full.", "Spin–orbit coupling is added to the collinear state by second variation. In r²SCAN the spin moments within atomic spheres are Mn 3.25, O3 0.06 μB. This calculation leaves out the U, so its moments and gap differ from the ground state's. Without spin–orbit coupling, and on a rough k-mesh, the gap is about 0.5 eV.", "The easiest direction comes out as [1 0 −0.79]. Spins along [0.40 0 1] cost 0.69 meV per magnetic atom more, and along b, the hardest, 0.69. The barrier between the first two is K = 0.60 MJ/m³.", "In meV per magnetic atom, the energy along [0.40 0 1] less that along [1 0 −0.79] is made of +0.68 from spin–orbit coupling in second variation and +0.01 from the dipolar fields between the atoms (without a sample's shape). Half the change in each element's spin–orbit energy is Mn +0.71, Ga +0.01, Ac +0.00, O −0.03. That splits what two elements cause together equally between them, and would add up to the first part if second order were exact.", "Orbital moments are means over a site's atoms, projected on orthogonalised (Löwdin) atomic orbitals, in second variation, and positive where parallel to the atom's spin.", "The dipolar part is summed over the spin density of the run without spin–orbit coupling. It leaves out each atom's field on itself, taking an atom to be all the points that lie nearest to it. With touching spheres as the atoms, it would be +0.02 meV per magnetic atom, in place of +0.01.", "In its projected form, r²SCAN sees the spin density only along the direction that is being tested, so a tilt of the spins away from that direction has no exchange field.", "The finest k-mesh has 720 points, with a smearing of 0.05 eV. The directions are compared by their free energies at that smearing. The PAW data and the cutoff, of 594 eV, are the defaults of the DFT code.", "The anisotropy is for 0 K, and includes the dipolar energy. We haven't tested the orbital moments against measurements. The anisotropy belongs to the distorted crystal, and can be quite different in space group P-3m1, with which the relaxation began.", "The remaining notes are on the crystal's structure and ground state.", "The crystal's relaxation began in space group P-3m1 with 15 atoms in the primitive cell, and didn't keep that symmetry.", "The magnetic order is undecided, since the lowest states are too close to rank with confidence.", "The gap depends on the order: in r²SCAN+U and on the same k-points, another state, with opposed spins and no net moment, has a gap that is 0.30 eV wider."]}, "run_times": {"this_property": ["r²SCAN single point (15 atoms, 90 k-points, spin-polarised): 63 s on 4 vCPUs (Intel Xeon).", "NumPy and SciPy, dipolar sum over the spin density: 22 s on 4 vCPUs (Intel Xeon).", "r²SCAN single point with force-theorem magnetic anisotropy, continued from the converged state (15 atoms, 90 k-points, 720-point k-mesh for the non-self-consistent bands, spin-polarised): 9.7 min on 4 vCPUs (Intel Xeon).", "Together these used 44 vCPU-minutes."]}}